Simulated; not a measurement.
{"formula": "V2CAs", "space_group": "P6_3/mmc", "property": "relaxed structure and ground state", "method": {"name": "revPBE", "program": "dft", "in_general": "The crystal is relaxed with density functional theory in a plane-wave PAW code, using revPBE, a GGA functional, with spin. DFT starts from a learned potential's guess (PET-MAD or PET-OMat) where that lies near the starting structure, and from the starting structure too where the guess goes far. A few collinear magnetic orders are tried wherever a moment survives, and the relaxation keeps the starting symmetry unless such an order lowers it. All this is at 0 K, for perfectly ordered crystals, without zero-point energy, spin–orbit coupling, a Hubbard U or long-range dispersion forces."}, "values": {"volume_Å3_per_atom": 12.08, "density_g_per_cm3": 6.49, "formation_energy_eV_per_atom": -0.5, "band_gap_eV": 0.0, "magnetic_order": "none"}, "structure": {"cell": {"a": 3.121, "c": 11.458}, "sites": [["V", "4f", "1/3", "2/3", 0.5907], ["C", "2a", 0, 0, 0], ["As", "2c", "1/3", "2/3", 0.25]], "relaxed_in": "revPBE", "starting_structure": "a calculated one from the Materials Project", "before_relaxation": {"space_group": "P6_3/mmc", "cell": {"a": 3.114, "c": 11.252}, "sites": [["V", "4f", "1/3", "2/3", 0.5919], ["C", "2a", 0, 0, 0], ["As", "2c", "1/3", "2/3", 0.25]]}}, "notes_on_the_results": {"notes": ["Relaxed V₂CAs: space group P6_3/mmc, 8 atoms in the primitive cell, 12.08 Å³ per atom, 6.49 g/cm³", "Neighbours: V has 3 C at 2.08 Å, 3 As at 2.57 Å and 9 V (3 at 2.75 and 6 at 3.12 Å) [VC₃As₃ octahedron, angles 75 to 97°]. C has 6 V at 2.08 Å. As has 6 V at 2.57 Å.", "Formation energy: −0.500 eV per atom, from bcc V (space group Im-3m), graphite (space group P6_3/mmc) and grey As (space group R-3m).", "Magnetism: no moments. No lower state came from starting with parallel or opposed spins.", "Band gap (revPBE): none, so it is a metal. The density of states at the Fermi level, averaged over about 0.1 eV, is 0.71 per eV per atom."]}, "run_times": {"this_calculation": ["revPBE single point, 12 runs: from 4 s (8 atoms, 363 k-points, spin-polarised, light settings) to 14 s (16 atoms, 216 k-points, spin-polarised, light settings) on 4 vCPUs (AMD EPYC), summing to 1.7 min.", "revPBE relaxation (8 atoms, 576 k-points, 7 steps): 10 s on 4 vCPUs (AMD EPYC).", "revPBE single point with band energies (8 atoms, 676 k-points, bands at 204 k-points): 26 s on 4 vCPUs (AMD EPYC).", "Together these used 9.2 vCPU-minutes."]}}